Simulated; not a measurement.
{"formula": "SnGe3O8", "space_group": "Immm", "property": "lattice thermal conductivity", "of": {"temperature_K": 600}, "method": {"name": "the phonons' Boltzmann equation with three-phonon, four-phonon and isotope scattering, and wave-like tunnelling between branches, on forces from r²SCAN", "program": "The DFT code, phono3py 4.13 and FourPhonon 1.3, with our own scripts for the force constants", "known_error": "In our test of r²SCAN near 300 K on 44 crystals that are bonded in three dimensions, it lay typically 13% above single crystals' measured values and 50% above polycrystals', and one in ten was off by a factor of 2."}, "notes": ["The conductivity is the ordered model's. Scattering by disorder is left out, so the disordered alloy's may be several times lower, above all where it mixes unlike masses.", "The conductivity is a mean over directions, for the perfect lattice as it is at 0 K, whether or not that survives to this temperature.", "The force constants were fitted to the forces in 118 randomly displaced supercells, with Born charges found by perturbation theory with r²SCAN.", "The strongest bonds set the cubic forces' share, which says little of a loosely held atom.", "The carriers' medians are weighted by the heat that each mode carries, and that of the free path needn't be the product of the other two. These medians follow whichever modes still carry the heat, so more scattering can raise them.", "Branches are counted from the lowest at each wavevector.", "The phonons' mesh has 686 wavevectors, and a listed mode's share of the heat is that of all its equivalent wavevectors together. The modes nearest Γ also stand for the longer waves that the mesh misses, so their shares, and those of the lowest frequencies, depend on the mesh.", "Tunnelling between branches is in the conductivity, and is left out of the shares of the heat and of the medians. Tunnelling isn't calculated again for any figure in grains, with one isotope or without four-phonon scattering.", "The grains' walls are taken to scatter every phonon.", "Wavevectors q are in the reciprocal axes of the conventional cell.", "The values leave out spin–orbit coupling.", "The remaining notes are on the crystal's structure and ground state.", "The gap of an oxide of Zn, Cd, In or tetravalent Sn in r²SCAN is often half the real one."], "values": {"conductivity_W_per_m_K": 10, "conductivity_by_axis_W_per_m_K": {"a": 13, "b": 10, "c": 7.2}, "isotopically_pure_conductivity_W_per_m_K": 10, "conductivity_in_100_nm_grains_W_per_m_K": 7.7, "lattice_thermal_diffusivity_mm2_per_s": 2.8, "isochoric_heat_capacity_MJ_per_m3_K": 3.73, "heat_carriers": {"median_free_path_nm": 17, "median_speed_km_per_s": 4.1, "median_lifetime_ps": 4.0, "percent_of_heat_capacity_that_carries_half_the_heat": 1.4}, "frequency_below_which_heat_is_carried_cm-1": {"50%": 109, "90%": 324}, "percent_of_heat_by_frequency_cm-1": {"0 to 50": 16, "50 to 100": 29, "100 to 150": 19, "150 to 200": 11, "200 to 250": 10, "250 to 300": 4, "300 to 350": 3, "350 to 400": 4, "over 400": 4}, "percent_of_heat_by_branch": {"1": 26, "2": 20, "3": 17, "4": 4, "5": 6, "6": 3, "7 to 36": 24}, "modes_that_carry_the_most_heat": [{"branch": 3, "at": "q = (1/7, 0, 0)", "equivalent_wavevectors": 2, "frequency_cm-1": 73, "speed_km_per_s": 9.0, "lifetime_ps": 24, "percent_of_heat": 4.0}, {"branch": 3, "at": "q = (1/7, 1/7, 1/7)", "equivalent_wavevectors": 8, "frequency_cm-1": 104, "speed_km_per_s": 8.0, "lifetime_ps": 6.9, "percent_of_heat": 2.6}, {"branch": 2, "at": "q = (1/7, 0, 0)", "equivalent_wavevectors": 2, "frequency_cm-1": 40, "speed_km_per_s": 4.8, "lifetime_ps": 50, "percent_of_heat": 2.4}, {"branch": 2, "at": "q = (0, 1/7, 0)", "equivalent_wavevectors": 2, "frequency_cm-1": 37, "speed_km_per_s": 4.9, "lifetime_ps": 53, "percent_of_heat": 2.4}, {"branch": 3, "at": "q = (1/7, 1/7, 0)", "equivalent_wavevectors": 4, "frequency_cm-1": 97, "speed_km_per_s": 8.5, "lifetime_ps": 9.7, "percent_of_heat": 2.3}, {"branch": 1, "at": "q = (1/7, 0, 1/7)", "equivalent_wavevectors": 4, "frequency_cm-1": 45, "speed_km_per_s": 4.4, "lifetime_ps": 35, "percent_of_heat": 2.3}, {"branch": 1, "at": "q = (0, 1/7, 0)", "equivalent_wavevectors": 2, "frequency_cm-1": 23, "speed_km_per_s": 3.1, "lifetime_ps": 100, "percent_of_heat": 1.8}, {"branch": 1, "at": "q = (0, 0, 1/7)", "equivalent_wavevectors": 2, "frequency_cm-1": 21, "speed_km_per_s": 2.9, "lifetime_ps": 110, "percent_of_heat": 1.7}], "heat_capacity_weighted_anharmonic_linewidth_percent_of_frequency": 2.6, "cubic_forces_at_classical_thermal_displacements_percent_of_harmonic": 15, "four_phonon_percent_of_heat_carrying_phonons_scattering": 8, "tunnelling_percent_of_conductivity": 7}, "structure": {"cell": {"a": 5.914, "b": 6.322, "c": 6.424}, "sites": [["Sn", "2a", 0, 0, 0], ["Ge", "2b", 0, 0.5, 0.5], ["Ge", "4f", 0.2527, 0.5, 0], ["O", "4i", 0, 0, 0.3144], ["O", "4j", 0.5, 0, 0.3107], ["O", "8n", 0.2667, 0.1998, 0]], "relaxed_in": "r²SCAN", "starting_structure": "an ordered model of a disordered alloy, made by putting other elements into a structure from the Materials Project or the Crystallography Open Database and relaxing it with the learned potential PET-OMat"}, "ground_state": {"method": "r²SCAN", "program": "dft", "energy_above_hull_meV_per_atom": 42, "magnetic_order": "none"}, "notes_on_the_results": {"notes": ["The conductivity would be 9% higher without four-phonon scattering, and 1% higher in the relaxation-time approximation.", "Our own correction for the longest sound waves, which phono3py's mesh samples poorly, gives 12% of the conductivity.", "A separate calculation of its harmonic spectrum, by frozen waves, found no imaginary mode at its own wavevectors."]}, "run_times": {"this_property": ["Drawing of randomly displaced supercells: 2 s on 4 vCPUs (AMD EPYC).", "r²SCAN single point, 46 runs (60 atoms): from 5 s (2×2×2 k-mesh) to 13 s (12 k-points) on 16 vCPUs (AMD EPYC), summing to 6.5 min.", "r²SCAN single point, 76 runs: from 10 s (36 atoms, 2×2×2 k-mesh) to 25 s (48 atoms, 12 k-points) on 4 vCPUs, summing to 20 min.", "r²SCAN DFPT permittivity and Born charges with their ground state (12 atoms, 5×5×5 k-mesh, 5×5×5 k-mesh for the density and further k-points of its own for the field's response): 19 s on 16 vCPUs (AMD EPYC).", "phono3py and FourPhonon, phonon Boltzmann transport with three-phonon scattering and randomly sampled four-phonon processes, after a fit of force constants to given forces (12 atoms, 686 three-phonon q-points): 3.6 min on 16 vCPUs (Intel Xeon).", "Together these used 4.1 vCPU-hours."]}}